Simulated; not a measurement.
{"formula": "CdPaCl6", "space_group": "R-3", "property": "relaxed structure and formation energy", "method": {"name": "r²SCAN+rVV10", "program": "dft", "known_error": "On compounds of Pa to Cm in our tests, with or without rVV10, it missed over 50 measured formation enthalpies by 0.07 to 0.08 eV per atom and 147 volumes by 2.2% on average. Its competing phases and elements may have used any of our builds. Put on one zero, their energies agreed within 0.13 meV per atom in nine of ten, but about one magnetic run in fifty ended in another state."}, "notes": ["A learned potential took the relaxation's first steps, and DFT finished it. No distortion of lower symmetry was looked for, except any that an order of spins or orbitals brings, so the crystal may be unstable against one.", "The values with spin–orbit coupling rest on a further run, with no atom moved and the spins started along c. All the others leave it out. With Pa to Cm we haven't tested the coupling's effect on the formation energy against measurement, and it can differ much between functionals and between programs.", "The hull is built from a list of measured and predicted phases of these elements, in the same method. Most of those were relaxed by a learned potential and then loosely by DFT, which in a few left the potential's cell as it was.", "In our tests the cohesive energies of Th to Cm missed by up to 1 eV per atom.", "The formation energy is relative to hcp Cd, tetragonal Pa and Cl₂ molecules.", "Our list of phases has no other structure of this formula, so none was compared.", "Few compounds of Pa have been made, so a missing competing phase is likelier than usual.", "A partly filled 5f shell has several states in r²SCAN, and a calculation can end in one that is up to 0.1 eV per atom above the lowest, with another gap and another ranking of the magnetic orders.", "The moments on protactinium are the spins alone, without the orbital moment, which opposes the spin and is usually as large or larger. The real moments on protactinium, and their order, may be quite different, or they may vanish.", "Protactinium has no stable isotope, so this crystal is radioactive.", "With spin–orbit coupling a gap in r²SCAN+rVV10 is usually too narrow, so it needn't be nearer the real one than the gap without.", "r²SCAN+rVV10 can choose the wrong magnetic order, or give one to a crystal that really has none."], "caution": "Some of these results are doubtful; see the notes after them.", "structure": {"cell": {"a": 6.436, "c": 18.177}, "sites": [["Cd", "3a", 0, 0, 0], ["Pa", "3b", 0, 0, 0.5], ["Cl", "18f", -0.0013, 0.3275, 0.2509]], "relaxed_in": "r²SCAN+rVV10", "before_relaxation": {"source": "a calculated one from the Alexandria database", "space_group": "R-3", "cell": {"a": 6.718, "c": 18.387}, "sites": [["Cd", "3a", 0, 0, 0], ["Pa", "3b", 0, 0, 0.5], ["Cl", "18f", 0.0014, 0.3513, 0.25]]}}, "values": {"formation_energy_eV_per_atom": -1.937, "energy_above_hull_meV_per_atom": 35, "cohesive_energy_eV_per_atom": 3.94, "band_gap_eV": 1.05, "gap_is_direct": true, "least_direct_gap_eV": 1.05, "density_g_per_cm3": 4.25, "volume_Å3_per_atom": 27.17, "magnetic_order": "ferromagnetic", "kind_of_order_is_decided_in_this_method": false, "net_moment_μB_per_formula_unit": 1.0, "formation_energy_with_spin_orbit_eV_per_atom": -1.934, "band_gap_with_spin_orbit_eV": 0.91, "dimensions_of_bonding": 3, "is_polar": false, "nearest_neighbours_Å": {"Cd–Cl": 2.63, "Pa–Cl": 2.65}, "neighbours": {"Cd": "6 Cl at 2.63 Å [CdCl₆ octahedron]", "Pa": "6 Cl at 2.65 Å [PaCl₆ octahedron]", "Cl": "1 Cd at 2.63 Å and 1 Pa at 2.65 Å"}, "lowest_mixture_of_other_formulas": [{"formula": "PaCl4", "space_group": "I4_1/a", "share_of_atoms": 0.625, "formation_energy_eV_per_atom": -2.297, "structure_is_by_analogy": true}, {"formula": "CdCl2", "space_group": "R-3m", "share_of_atoms": 0.375, "formation_energy_eV_per_atom": -1.429, "structure_is_from": "the Materials Project"}], "energy_above_that_mixture_meV_per_atom": 35}, "notes_on_the_results": {"notes": ["The lowest orders that were compared lie within 1 meV per magnetic atom of each other, so in this method the crystal would order only below about 10 K, if at all, unless other pairs of spins couple more strongly.", "Through its 6 Cl, Cd shares corners with 6 Pa. Through its 6 Cl, Pa shares corners with 6 Cd.", "The PaCl₄ in the mixture lies 2 meV per atom below a measured form, which is in space group I4_1/amd (COD 4031206).", "The magnetic order is undecided, since the lowest states are too close to rank with confidence.", "The gap depends on the order: in r²SCAN+rVV10 and on the same k-points, another state, with opposed spins and no net moment, has a gap that is 0.09 eV wider.", "The band gap is direct, at the zone-boundary point k = (0, 0, 1.5). Both edges of the gap belong to the majority spin. The valence bands are as high at Γ, to within 0.01 eV. r²SCAN puts the filled 5f levels of protactinium too high and the empty ones too low, so the real gap may be much wider than r²SCAN's, as it was by 1.5 to 2 eV in our tests of three dioxides. Here k is in the reciprocal axes of the conventional cell."]}, "run_times": {"relaxation_and_ground_state": ["The learned potential PET-MAD, first guess at the structure, which DFT may not use (8 atoms): 8 s on 4 vCPUs (AMD EPYC).", "r²SCAN+rVV10 single point, 5 runs: from 7 s (8 atoms, 3×3×3 k-mesh, light settings) to 16 s (16 atoms, 16 k-points, spin-polarised, light settings) on 4 vCPUs (Intel Xeon), summing to 56 s.", "r²SCAN+rVV10 single point, 4 runs (spin-polarised): from 5 s (16 atoms, 16 k-points, light settings) to 17 s (16 atoms, 100 k-points) on 16 vCPUs (Intel Xeon), summing to 38 s.", "r²SCAN+rVV10 relaxation (8 atoms, 98 k-points, spin-polarised, 6 steps): 17 s on 16 vCPUs (Intel Xeon).", "r²SCAN+rVV10 single point with band energies, 2 runs (8 atoms, 200 k-points, spin-polarised): 8 s (bands at 68 k-points) and 10 s (bands at 22 k-points) on 16 vCPUs (Intel Xeon).", "r²SCAN+rVV10 single point with band energies (8 atoms, 3×3×3 k-mesh, bands at 12 k-points, spin-polarised): 9 s on 4 vCPUs (Intel Xeon).", "r²SCAN+rVV10+SOC single point with band energies, 2 runs (8 atoms, 3×3×3 k-mesh): 6 s (bands at 12 k-points) and 10 s (with a search for the band edges over many further k-points) on 16 vCPUs (Intel Xeon).", "Together these used 29 vCPU-minutes."]}}